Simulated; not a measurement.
{"formula": "Cu3BrF4", "space_group": "C2/c", "property": "band gap", "method": {"name": "HSE06, without phonons or spin–orbit coupling", "program": "dft", "known_error": "In our tests on 44 magnetic insulators of 3d metals, HSE06 missed the measured gap, mostly an edge of absorption, by 0.7 eV on average, and was usually too wide."}, "notes": ["Coordinates of k are in the reciprocal axes of the conventional cell.", "The remaining notes are on the crystal's structure and ground state.", "r²SCAN binds monovalent Cu in halides too weakly against divalent Cu and the metal, by 0.3 to 0.5 eV for each Cu atom in our tests against measurement. So it makes the real CuCl, CuBr and CuI unstable, and halides with less Cu too stable.", "Without a U, r²SCAN can turn an insulating oxide or halide with moments into a metal.", "r²SCAN can give a metal moments that are too large, or that the real one lacks, and can choose the wrong order."], "structure": {"cell": {"a": 12.36, "b": 5.062, "c": 7.385, "beta": 104.66}, "sites": [["Cu", "4a", 0, 0, 0], ["Cu", "8f", 0.2043, 0.4976, 0.3887], ["Br", "4e", 0, 0.6946, 0.25], ["F", "8f", 0.1344, 0.1862, 0.4595], ["F", "8f", 0.2145, 0.3177, 0.1473]], "relaxed_in": "r²SCAN", "starting_structure": "a calculated one from the Alexandria database"}, "values": {"band_gap_eV": 0.29, "gap_type": "direct", "valence_top_at": "Γ", "conduction_bottom_at": "Γ", "least_direct_gap_eV": 0.29, "sizes_of_the_largest_moments_within_atomic_spheres_μB": {"Cu": 0.71}}, "ground_state": {"method": "r²SCAN", "program": "dft", "energy_above_hull_meV_per_atom": 57, "band_gap_eV": 0.0, "magnetic_order": "ferromagnetic"}, "notes_on_the_results": {"notes": ["Both edges belong to the minority spin.", "The valence bands are as high at the zone-boundary point k = (1, 0, 0), to within 0.01 eV."]}, "run_times": {"this_property": ["HSE06 single point with band energies, 3 runs (16 atoms, 72 k-points, spin-polarised): from 63 s (bands at 5 k-points) to 3.0 min (bands at 12 k-points) on 16 vCPUs, summing to 5.4 min.", "PBEsol+U single point, 2 runs (16 atoms, 15 k-points, spin-polarised): 5 to 8 s each on 4 vCPUs.", "PBEsol+U search for the lowest filling of the orbitals (16 atoms, 15 k-points, spin-polarised, light settings): 25 s on 4 vCPUs (Intel Xeon Platinum 8124M).", "Together these used 89 vCPU-minutes."]}}